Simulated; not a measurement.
{"material": "amorphous B₀.₇Dy₀.₃O₁.₅ on 4H-SiC", "family": "amorphous insulators on GaN and silicon carbide", "design": {"channel": "4H-SiC", "host": "B", "guest": "Dy", "share": 0.3, "nitrogen": 0}, "what": "one periodic stack of amorphous B₀.₇Dy₀.₃O₁.₅ and 4H-SiC(0001), with two interfaces", "formula": "Dy13B31C120H24O78Si120", "method": "Quenched from the melt with the learned potential PET-MAD, and partly relaxed in r²SCAN (our DFT code) with the channel's inner planes held. The barriers use this stack's line-up, HSE06 edges for the channel, and dielectric-dependent PBE0 edges for the vibrating glass. The channel is two mirrored halves, whose backs are capped with hydrogen and face each other across a gap.", "check_against_measurements": {"summary": "Barriers for holes were compared with 18 photoemission values from three groups, mostly of simple oxides on GaN. A change of insulator within one group's values was 0.63 eV off, against 1.03 eV for predicting no change, but among the metal oxides alone it was hardly better than predicting no change. Barriers for electrons failed the same check (1.6 eV off, no better than no change), and oxynitrides, the interface's own dipole and the other properties are unchecked.", "properties": {"barrier for holes": {"bar": "missed, with an error in a change of 0.63 eV, where 0.5 was allowed and predicting no change gives 1.03", "least_change_taken_as_resolved": "0.65 eV"}}, "failed": {"barrier for electrons": "an error in a change of 1.63 eV, against a bar of 0.50 and 1.60 for predicting no change"}}, "known_limit": "Against 12 measured cases on GaN and SiC, ten of this method's conduction edges were within about 0.8 eV, as often high as low. MgO's was about 3 eV too low, and that of an oxide of Al and Ti 1.5 eV too high. So a change in the barrier for electrons between insulators was no better than predicting none. Where our DFT code holds a lanthanide's 4f shell in the core, it uses pslibrary's PAW files with an added f projector. That projector was set by agreement with VASP, so a repeat in VASP isn't wholly independent.", "caveats": ["The learned potential treated Dy as Y. DFT has Dy with its 4f shell in the core, so the edges leave out any 4f levels.", "By our own rule, a cell is partly crystallised if its cations' strongest Bragg peak is over half a perfect crystal's. Glassy ones have 0.15 to 0.4 of it, and some lie between.", "The hybrid's gaps of these glasses can miss those of real films by about 2 eV either way. Silica's is 9.9 eV against a measured 8.9 (Afanas'ev and Stesmans, 2000), and MgO's barriers on GaN are 2.3 eV for holes and 0.1 for electrons, against a measured 1.2 and 2.8 (Supardan and colleagues, 2019)."], "quench_ps": 14.1, "partly_crystallised": false, "strongest_bragg_peak_of_the_cations": 0.149, "barriers_ev": {"electrons": 2.916, "holes": 2.021}, "r2scan_gap_at_one_k_point_ev": 2.64, "largest_force_left_ev_angstrom": 0.12, "structure_from_learned_potential": {"lattice_angstrom": [[9.228, 5.328, 0.0], [-9.228, 5.328, 0.0], [0.0, 0.0, 45.703]], "sites_fractional": [["Si", 0.0023, 0.504, 0.6012], ["Si", 0.1702, 0.8359, 0.5986], ["Si", 0.0112, 0.0055, 0.6011], ["Si", 0.1717, 0.3382, 0.5984], ["Si", 0.3396, 0.6618, 0.5975], ["Si", 0.3335, 0.165, 0.5989], ["Si", 0.4975, 0.498, 0.5981], ["Si", 0.6731, 0.8335, 0.5996], ["Si", 0.5014, 0.0016, 0.6012], ["Si", 0.6691, 0.3351, 0.6024], ["Si", 0.8324, 0.6701, 0.5988], ["Si", 0.8418, 0.1722, 0.6039], ["C", 0.1715, 0.6674, 0.5864], ["C", 0.3363, 0.0012, 0.5851], ["C", 0.1701, 0.17, 0.5855], ["C", 0.3354, 0.4986, 0.583], ["C", 0.5051, 0.8349, 0.5871], ["C", 0.5024, 0.3322, 0.5868], ["C", 0.6663, 0.6656, 0.585], ["C", 0.8404, 0.0036, 0.5882], ["C", 0.6719, 0.1693, 0.5882], ["C", 0.8345, 0.5026, 0.5873], ["C", 0.0012, 0.835, 0.5861], ["C", 0.0029, 0.3374, 0.5869], ["Si", 0.1672, 0.6663, 0.5447], ["Si", 0.3341, 0.0004, 0.5444], ["Si", 0.1669, 0.167, 0.5444], ["Si", 0.3333, 0.4995, 0.5431], ["Si", 0.5011, 0.8341, 0.5449], ["Si", 0.5005, 0.3326, 0.5449], ["Si", 0.6664, 0.6665, 0.5441], ["Si", 0.835, 0.0014, 0.5456], ["Si", 0.6679, 0.1674, 0.5459], ["Si", 0.8332, 0.4999, 0.5451], ["Si", 0.9999, 0.8339, 0.5446], ["Si", 0.9999, 0.3339, 0.5452], ["C", 0.1667, 0.5, 0.5309], ["C", 0.3333, 0.8333, 0.5309], ["C", 0.1667, 1.0, 0.5309], ["C", 0.3333, 0.3333, 0.5309], ["C", 0.5, 0.6667, 0.5309], ["C", 0.5, 0.1667, 0.5309], ["C", 0.6667, 0.5, 0.5309], ["C", 0.8333, 0.8333, 0.5309], ["C", 0.6667, 1.0, 0.5309], ["C", 0.8333, 0.3333, 0.5309], ["C", 0.0, 0.6667, 0.5309], ["C", 0.0, 0.1667, 0.5309], ["Si", 0.1667, 0.5, 0.4894], ["Si", 0.3333, 0.8333, 0.4894], ["Si", 0.1667, 1.0, 0.4894], ["Si", 0.3333, 0.3333, 0.4894], ["Si", 0.5, 0.6667, 0.4894], ["Si", 0.5, 0.1667, 0.4894], ["Si", 0.6667, 0.5, 0.4894], ["Si", 0.8333, 0.8333, 0.4894], ["Si", 0.6667, 1.0, 0.4894], ["Si", 0.8333, 0.3333, 0.4894], ["Si", 0.0, 0.6667, 0.4894], ["Si", 0.0, 0.1667, 0.4894], ["C", 0.1667, 0.6667, 0.4756], ["C", 0.3333, 0.0, 0.4756], ["C", 0.1667, 0.1667, 0.4756], ["C", 0.3333, 0.5, 0.4756], ["C", 0.5, 0.8333, 0.4756], ["C", 0.5, 0.3333, 0.4756], ["C", 0.6667, 0.6667, 0.4756], ["C", 0.8333, 0.0, 0.4756], ["C", 0.6667, 0.1667, 0.4756], ["C", 0.8333, 0.5, 0.4756], ["C", 0.0, 0.8333, 0.4756], ["C", 0.0, 0.3333, 0.4756], ["Si", 0.1667, 0.6667, 0.4343], ["Si", 0.3333, 0.0, 0.4343], ["Si", 0.1667, 0.1667, 0.4343], ["Si", 0.3333, 0.5, 0.4343], ["Si", 0.5, 0.8333, 0.4343], ["Si", 0.5, 0.3333, 0.4343], ["Si", 0.6667, 0.6667, 0.4343], ["Si", 0.8333, 0.0, 0.4343], ["Si", 0.6667, 0.1667, 0.4343], ["Si", 0.8333, 0.5, 0.4343], ["Si", 0.0, 0.8333, 0.4343], ["Si", 0.0, 0.3333, 0.4343], ["C", 1.0, 0.5, 0.4207], ["C", 0.1667, 0.8333, 0.4207], ["C", 0.0, 0.0, 0.4207], ["C", 0.1667, 0.3333, 0.4207], ["C", 0.3333, 0.6667, 0.4207], ["C", 0.3333, 0.1667, 0.4207], ["C", 0.5, 0.5, 0.4207], ["C", 0.6667, 0.8333, 0.4207], ["C", 0.5, 1.0, 0.4207], ["C", 0.6667, 0.3333, 0.4207], ["C", 0.8333, 0.6667, 0.4207], ["C", 0.8333, 0.1667, 0.4207], ["Si", 1.0, 0.5, 0.3793], ["Si", 0.1667, 0.8333, 0.3793], ["Si", 0.0, 0.0, 0.3793], ["Si", 0.1667, 0.3333, 0.3793], ["Si", 0.3333, 0.6667, 0.3793], ["Si", 0.3333, 0.1667, 0.3793], ["Si", 0.5, 0.5, 0.3793], ["Si", 0.6667, 0.8333, 0.3793], ["Si", 0.5, 1.0, 0.3793], ["Si", 0.6667, 0.3333, 0.3793], ["Si", 0.8333, 0.6667, 0.3793], ["Si", 0.8333, 0.1667, 0.3793], ["C", 0.1667, 0.6667, 0.3655], ["C", 0.3333, 0.0, 0.3655], ["C", 0.1667, 0.1667, 0.3655], ["C", 0.3333, 0.5, 0.3655], ["C", 0.5, 0.8333, 0.3655], ["C", 0.5, 0.3333, 0.3655], ["C", 0.6667, 0.6667, 0.3655], ["C", 0.8333, 0.0, 0.3655], ["C", 0.6667, 0.1667, 0.3655], ["C", 0.8333, 0.5, 0.3655], ["C", 0.0, 0.8333, 0.3655], ["C", 0.0, 0.3333, 0.3655], ["H", 0.1667, 0.6667, 0.342], ["H", 0.3333, 0.0, 0.342], ["H", 0.1667, 0.1667, 0.342], ["H", 0.3333, 0.5, 0.342], ["H", 0.5, 0.8333, 0.342], ["H", 0.5, 0.3333, 0.342], ["H", 0.6667, 0.6667, 0.342], ["H", 0.8333, 0.0, 0.342], ["H", 0.6667, 0.1667, 0.342], ["H", 0.8333, 0.5, 0.342], ["H", 0.0, 0.8333, 0.342], ["H", 0.0, 0.3333, 0.342], ["Si", 0.9962, 0.5032, 0.9989], ["Si", 0.1678, 0.8392, 0.9988], ["Si", 0.9988, 0.0021, 0.9992], ["Si", 0.1588, 0.3341, 0.0014], ["Si", 0.3414, 0.6724, 0.9986], ["Si", 0.3325, 0.1762, 0.0007], ["Si", 0.4992, 0.498, 0.0011], ["Si", 0.664, 0.8356, 0.0015], ["Si", 0.5045, 0.0091, 0.001], ["Si", 0.6649, 0.3318, 0.0017], ["Si", 0.8329, 0.6717, 0.9991], ["Si", 0.836, 0.1717, 0.0018], ["C", 0.1694, 0.6698, 0.0111], ["C", 0.3342, 0.0068, 0.0127], ["C", 0.1638, 0.1692, 0.0141], ["C", 0.3315, 0.5008, 0.0129], ["C", 0.4997, 0.839, 0.0141], ["C", 0.5001, 0.3348, 0.0152], ["C", 0.664, 0.6677, 0.0137], ["C", 0.8324, 0.0014, 0.0137], ["C", 0.6702, 0.1697, 0.0154], ["C", 0.8314, 0.503, 0.0131], ["C", 0.0009, 0.8366, 0.0134], ["C", 0.9985, 0.3397, 0.015], ["Si", 0.1672, 0.6671, 0.0541], ["Si", 0.3331, 0.0012, 0.0548], ["Si", 0.166, 0.1667, 0.0553], ["Si", 0.3328, 0.5003, 0.0549], ["Si", 0.4997, 0.8343, 0.0553], ["Si", 0.5, 0.3335, 0.0559], ["Si", 0.6664, 0.6666, 0.0551], ["Si", 0.8332, 0.9999, 0.0552], ["Si", 0.6675, 0.167, 0.056], ["Si", 0.8333, 0.5008, 0.0548], ["Si", 0.0003, 0.834, 0.0547], ["Si", 0.9997, 0.3349, 0.0557], ["C", 0.1667, 0.5, 0.0687], ["C", 0.3333, 0.8333, 0.0687], ["C", 0.1667, 1.0, 0.0687], ["C", 0.3333, 0.3333, 0.0687], ["C", 0.5, 0.6667, 0.0687], ["C", 0.5, 0.1667, 0.0687], ["C", 0.6667, 0.5, 0.0687], ["C", 0.8333, 0.8333, 0.0687], ["C", 0.6667, 1.0, 0.0687], ["C", 0.8333, 0.3333, 0.0687], ["C", 0.0, 0.6667, 0.0687], ["C", 0.0, 0.1667, 0.0687], ["Si", 0.1667, 0.5, 0.1102], ["Si", 0.3333, 0.8333, 0.1102], ["Si", 0.1667, 1.0, 0.1102], ["Si", 0.3333, 0.3333, 0.1102], ["Si", 0.5, 0.6667, 0.1102], ["Si", 0.5, 0.1667, 0.1102], ["Si", 0.6667, 0.5, 0.1102], ["Si", 0.8333, 0.8333, 0.1102], ["Si", 0.6667, 1.0, 0.1102], ["Si", 0.8333, 0.3333, 0.1102], ["Si", 0.0, 0.6667, 0.1102], ["Si", 0.0, 0.1667, 0.1102], ["C", 0.1667, 0.6667, 0.124], ["C", 0.3333, 0.0, 0.124], ["C", 0.1667, 0.1667, 0.124], ["C", 0.3333, 0.5, 0.124], ["C", 0.5, 0.8333, 0.124], ["C", 0.5, 0.3333, 0.124], ["C", 0.6667, 0.6667, 0.124], ["C", 0.8333, 0.0, 0.124], ["C", 0.6667, 0.1667, 0.124], ["C", 0.8333, 0.5, 0.124], ["C", 0.0, 0.8333, 0.124], ["C", 0.0, 0.3333, 0.124], ["Si", 0.1667, 0.6667, 0.1653], ["Si", 0.3333, 0.0, 0.1653], ["Si", 0.1667, 0.1667, 0.1653], ["Si", 0.3333, 0.5, 0.1653], ["Si", 0.5, 0.8333, 0.1653], ["Si", 0.5, 0.3333, 0.1653], ["Si", 0.6667, 0.6667, 0.1653], ["Si", 0.8333, 0.0, 0.1653], ["Si", 0.6667, 0.1667, 0.1653], ["Si", 0.8333, 0.5, 0.1653], ["Si", 0.0, 0.8333, 0.1653], ["Si", 0.0, 0.3333, 0.1653], ["C", 1.0, 0.5, 0.1789], ["C", 0.1667, 0.8333, 0.1789], ["C", 0.0, 0.0, 0.1789], ["C", 0.1667, 0.3333, 0.1789], ["C", 0.3333, 0.6667, 0.1789], ["C", 0.3333, 0.1667, 0.1789], ["C", 0.5, 0.5, 0.1789], ["C", 0.6667, 0.8333, 0.1789], ["C", 0.5, 1.0, 0.1789], ["C", 0.6667, 0.3333, 0.1789], ["C", 0.8333, 0.6667, 0.1789], ["C", 0.8333, 0.1667, 0.1789], ["Si", 1.0, 0.5, 0.2204], ["Si", 0.1667, 0.8333, 0.2204], ["Si", 0.0, 0.0, 0.2204], ["Si", 0.1667, 0.3333, 0.2204], ["Si", 0.3333, 0.6667, 0.2204], ["Si", 0.3333, 0.1667, 0.2204], ["Si", 0.5, 0.5, 0.2204], ["Si", 0.6667, 0.8333, 0.2204], ["Si", 0.5, 1.0, 0.2204], ["Si", 0.6667, 0.3333, 0.2204], ["Si", 0.8333, 0.6667, 0.2204], ["Si", 0.8333, 0.1667, 0.2204], ["C", 0.1667, 0.6667, 0.2342], ["C", 0.3333, 0.0, 0.2342], ["C", 0.1667, 0.1667, 0.2342], ["C", 0.3333, 0.5, 0.2342], ["C", 0.5, 0.8333, 0.2342], ["C", 0.5, 0.3333, 0.2342], ["C", 0.6667, 0.6667, 0.2342], ["C", 0.8333, 0.0, 0.2342], ["C", 0.6667, 0.1667, 0.2342], ["C", 0.8333, 0.5, 0.2342], ["C", 0.0, 0.8333, 0.2342], ["C", 0.0, 0.3333, 0.2342], ["H", 0.1667, 0.6667, 0.2576], ["H", 0.3333, 0.0, 0.2576], ["H", 0.1667, 0.1667, 0.2576], ["H", 0.3333, 0.5, 0.2576], ["H", 0.5, 0.8333, 0.2576], ["H", 0.5, 0.3333, 0.2576], ["H", 0.6667, 0.6667, 0.2576], ["H", 0.8333, 0.0, 0.2576], ["H", 0.6667, 0.1667, 0.2576], ["H", 0.8333, 0.5, 0.2576], ["H", 0.0, 0.8333, 0.2576], ["H", 0.0, 0.3333, 0.2576], ["O", 0.5492, 0.3757, 0.7901], ["Dy", 0.0211, 0.5066, 0.7786], ["B", 0.7879, 0.2427, 0.8713], ["B", 0.5056, 0.1598, 0.8566], ["O", 0.9969, 0.2537, 0.922], ["O", 0.4467, 0.3475, 0.6911], ["O", 0.1078, 0.4769, 0.8279], ["O", 0.9233, 0.0533, 0.7894], ["Dy", 0.0207, 0.2812, 0.6767], ["B", 0.1057, 0.8124, 0.9366], ["O", 0.2008, 0.0241, 0.678], ["O", 0.3645, 0.8588, 0.6909], ["O", 0.8481, 0.8149, 0.7743], ["O", 0.711, 0.7027, 0.6789], ["O", 0.2822, 0.6512, 0.7789], ["B", 0.2427, 0.4926, 0.8375], ["O", 0.9785, 0.4908, 0.9632], ["O", 0.427, 0.1471, 0.7184], ["Dy", 0.4921, 0.5708, 0.883], ["O", 0.156, 0.6648, 0.7354], ["B", 0.572, 0.1699, 0.952], ["O", 0.4869, 0.4749, 0.9652], ["B", 0.3734, 0.6037, 0.79], ["O", 0.7536, 0.6361, 0.9015], ["O", 0.8576, 0.1886, 0.9658], ["O", 0.8686, 0.1875, 0.6388], ["Dy", 0.2146, 0.7041, 0.6588], ["O", 0.481, 0.3702, 0.742], ["O", 0.6632, 0.2348, 0.8605], ["O", 0.0018, 0.5204, 0.6371], ["O", 0.1624, 0.4522, 0.7486], ["O", 0.8026, 0.1489, 0.8208], ["O", 0.5934, 0.8715, 0.7559], ["B", 0.626, 0.7338, 0.6979], ["O", 0.4902, 0.9997, 0.6363], ["Dy", 0.2227, 0.9254, 0.7174], ["O", 0.2002, 0.3628, 0.6342], ["B", 0.5715, 0.9292, 0.7816], ["B", 0.1831, 0.049, 0.6502], ["O", 0.5431, 0.7111, 0.922], ["B", 0.6196, 0.818, 0.8274], ["O", 0.0578, 0.6745, 0.9267], ["B", 0.3278, 0.3717, 0.6905], ["O", 0.34, 0.6282, 0.6335], ["O", 0.9229, 0.3567, 0.8647], ["O", 0.6214, 0.6986, 0.727], ["B", 0.7588, 0.4082, 0.7238], ["O", 0.0504, 0.0177, 0.6369], ["B", 0.256, 0.6048, 0.7465], ["O", 0.6051, 0.0366, 0.6949], ["O", 0.1242, 0.3172, 0.9655], ["O", 0.5247, 0.0377, 0.9655], ["B", 0.3956, 0.3513, 0.9498], ["O", 0.0426, 0.4914, 0.6944], ["O", 0.6478, 0.8245, 0.9652], ["B", 0.965, 0.4232, 0.838], ["B", 0.4289, 0.3199, 0.7722], ["B", 0.8901, 0.1368, 0.9045], ["O", 0.3861, 0.6695, 0.7315], ["B", 0.3425, 0.492, 0.6442], ["O", 0.5678, 0.7437, 0.8523], ["B", 0.9521, 0.5476, 0.9378], ["O", 0.3164, 0.1463, 0.6352], ["O", 0.1762, 0.8555, 0.9635], ["O", 0.9401, 0.6643, 0.7714], ["O", 0.6872, 0.8164, 0.6353], ["O", 0.2047, 0.2795, 0.7045], ["B", 0.5081, 0.8947, 0.6915], ["B", 0.0799, 0.615, 0.7096], ["B", 0.5171, 0.7169, 0.7466], ["O", 0.4939, 0.6261, 0.7734], ["O", 0.8245, 0.4674, 0.9229], ["B", 0.9722, 0.8027, 0.7659], ["O", 0.7801, 0.1432, 0.8913], ["Dy", 0.5106, 0.1556, 0.6693], ["O", 0.5896, 0.0633, 0.7764], ["O", 0.7558, 0.8467, 0.818], ["O", 0.8103, 0.676, 0.6359], ["Dy", 0.8167, 0.8169, 0.9301], ["O", 0.3326, 0.2112, 0.9646], ["O", 0.9222, 0.1655, 0.7162], ["O", 0.1682, 0.8392, 0.6338], ["O", 0.9127, 0.0237, 0.9044], ["O", 0.6402, 0.3001, 0.9665], ["O", 0.4296, 0.1685, 0.8802], ["Dy", 0.7271, 0.1387, 0.7343], ["O", 0.4712, 0.4965, 0.6334], ["Dy", 0.6891, 0.5731, 0.7609], ["O", 0.3839, 0.6844, 0.9633], ["B", 0.7353, 0.5054, 0.9083], ["O", 0.7791, 0.542, 0.7182], ["B", 0.7314, 0.7348, 0.6496], ["O", 0.2759, 0.4747, 0.8646], ["O", 0.2878, 0.2468, 0.7756], ["B", 0.8408, 0.9072, 0.7946], ["Dy", 0.1416, 0.1287, 0.9261], ["O", 0.5985, 0.3943, 0.8997], ["O", 0.08, 0.9033, 0.9207], ["O", 0.7703, 0.3655, 0.7516], ["O", 0.9265, 0.2609, 0.7763], ["B", 0.9888, 0.2588, 0.9519], ["B", 0.5161, 0.7357, 0.9491], ["O", 0.8343, 0.6829, 0.9642], ["Dy", 0.8356, 0.524, 0.6704], ["O", 0.0837, 0.914, 0.7526], ["B", 0.4475, 0.2823, 0.7181], ["O", 0.537, 0.1649, 0.9236], ["O", 0.4581, 0.115, 0.8304], ["O", 0.5456, 0.8646, 0.8089], ["O", 0.3319, 0.4856, 0.6752], ["O", 0.6682, 0.3443, 0.6387], ["O", 0.5536, 0.7966, 0.6868], ["O", 0.0577, 0.7139, 0.6937], ["O", 0.9944, 0.0108, 0.9639], ["O", 0.8788, 0.443, 0.819], ["B", 0.5257, 0.2461, 0.9021], ["O", 0.3451, 0.5292, 0.8154], ["B", 0.8804, 0.1568, 0.7981], ["Dy", 0.6571, 0.2439, 0.8069], ["Dy", 0.1003, 0.2276, 0.7503], ["O", 0.3503, 0.3458, 0.9226], ["O", 0.7289, 0.3171, 0.6997]]}, "structure_after_r2scan": {"lattice_angstrom": [[9.228, 5.328, 0.0], [-9.228, 5.328, 0.0], [0.0, 0.0, 45.703]], "sites_fractional": [["Si", 0.0025, 0.5028, 0.601], ["Si", 0.1667, 0.8379, 0.5956], ["Si", 0.0093, 0.0014, 0.6017], ["Si", 0.1694, 0.333, 0.5979], ["Si", 0.339, 0.6564, 0.5984], ["Si", 0.3332, 0.162, 0.5986], ["Si", 0.4959, 0.494, 0.598], ["Si", 0.6738, 0.8288, 0.6001], ["Si", 0.4947, 0.991, 0.601], ["Si", 0.6663, 0.3288, 0.6021], ["Si", 0.8312, 0.6641, 0.598], ["Si", 0.8398, 0.1677, 0.6035], ["C", 0.1726, 0.6684, 0.587], ["C", 0.3361, 0.9993, 0.5838], ["C", 0.1683, 0.1657, 0.5854], ["C", 0.3336, 0.4949, 0.583], ["C", 0.5046, 0.8289, 0.5873], ["C", 0.5017, 0.3295, 0.5866], ["C", 0.6649, 0.6613, 0.585], ["C", 0.8389, 0.0, 0.5884], ["C", 0.6672, 0.1617, 0.5887], ["C", 0.8331, 0.4972, 0.587], ["C", 0.9965, 0.8313, 0.5849], ["C", 0.0015, 0.3349, 0.5868], ["Si", 0.168, 0.6667, 0.5447], ["Si", 0.3346, 0.0006, 0.5437], ["Si", 0.1665, 0.1662, 0.5445], ["Si", 0.3333, 0.4992, 0.5432], ["Si", 0.5013, 0.8329, 0.5451], ["Si", 0.5003, 0.3322, 0.5449], ["Si", 0.6661, 0.6657, 0.5442], ["Si", 0.8349, 0.0005, 0.5458], ["Si", 0.6668, 0.1657, 0.5461], ["Si", 0.8328, 0.4987, 0.5451], ["Si", 0.9985, 0.8335, 0.5441], ["Si", 0.9996, 0.3335, 0.5452], ["C", 0.1667, 0.5, 0.5309], ["C", 0.3333, 0.8333, 0.5309], ["C", 0.1667, 1.0, 0.5309], ["C", 0.3333, 0.3333, 0.5309], ["C", 0.5, 0.6667, 0.5309], ["C", 0.5, 0.1667, 0.5309], ["C", 0.6667, 0.5, 0.5309], ["C", 0.8333, 0.8333, 0.5309], ["C", 0.6667, 1.0, 0.5309], ["C", 0.8333, 0.3333, 0.5309], ["C", 0.0, 0.6667, 0.5309], ["C", 0.0, 0.1667, 0.5309], ["Si", 0.1667, 0.5, 0.4894], ["Si", 0.3333, 0.8333, 0.4894], ["Si", 0.1667, 1.0, 0.4894], ["Si", 0.3333, 0.3333, 0.4894], ["Si", 0.5, 0.6667, 0.4894], ["Si", 0.5, 0.1667, 0.4894], ["Si", 0.6667, 0.5, 0.4894], ["Si", 0.8333, 0.8333, 0.4894], ["Si", 0.6667, 1.0, 0.4894], ["Si", 0.8333, 0.3333, 0.4894], ["Si", 0.0, 0.6667, 0.4894], ["Si", 0.0, 0.1667, 0.4894], ["C", 0.1667, 0.6667, 0.4756], ["C", 0.3333, 0.0, 0.4756], ["C", 0.1667, 0.1667, 0.4756], ["C", 0.3333, 0.5, 0.4756], ["C", 0.5, 0.8333, 0.4756], ["C", 0.5, 0.3333, 0.4756], ["C", 0.6667, 0.6667, 0.4756], ["C", 0.8333, 0.0, 0.4756], ["C", 0.6667, 0.1667, 0.4756], ["C", 0.8333, 0.5, 0.4756], ["C", 0.0, 0.8333, 0.4756], ["C", 0.0, 0.3333, 0.4756], ["Si", 0.1667, 0.6667, 0.4343], ["Si", 0.3333, 0.0, 0.4343], ["Si", 0.1667, 0.1667, 0.4343], ["Si", 0.3333, 0.5, 0.4343], ["Si", 0.5, 0.8333, 0.4343], ["Si", 0.5, 0.3333, 0.4343], ["Si", 0.6667, 0.6667, 0.4343], ["Si", 0.8333, 0.0, 0.4343], ["Si", 0.6667, 0.1667, 0.4343], ["Si", 0.8333, 0.5, 0.4343], ["Si", 0.0, 0.8333, 0.4343], ["Si", 0.0, 0.3333, 0.4343], ["C", 1.0, 0.5, 0.4207], ["C", 0.1667, 0.8333, 0.4207], ["C", 0.0, 0.0, 0.4207], ["C", 0.1667, 0.3333, 0.4207], ["C", 0.3333, 0.6667, 0.4207], ["C", 0.3333, 0.1667, 0.4207], ["C", 0.5, 0.5, 0.4207], ["C", 0.6667, 0.8333, 0.4207], ["C", 0.5, 1.0, 0.4207], ["C", 0.6667, 0.3333, 0.4207], ["C", 0.8333, 0.6667, 0.4207], ["C", 0.8333, 0.1667, 0.4207], ["Si", 1.0, 0.5, 0.3793], ["Si", 0.1667, 0.8333, 0.3793], ["Si", 0.0, 0.0, 0.3793], ["Si", 0.1667, 0.3333, 0.3793], ["Si", 0.3333, 0.6667, 0.3793], ["Si", 0.3333, 0.1667, 0.3793], ["Si", 0.5, 0.5, 0.3793], ["Si", 0.6667, 0.8333, 0.3793], ["Si", 0.5, 1.0, 0.3793], ["Si", 0.6667, 0.3333, 0.3793], ["Si", 0.8333, 0.6667, 0.3793], ["Si", 0.8333, 0.1667, 0.3793], ["C", 0.1667, 0.6667, 0.3655], ["C", 0.3333, 0.0, 0.3655], ["C", 0.1667, 0.1667, 0.3655], ["C", 0.3333, 0.5, 0.3655], ["C", 0.5, 0.8333, 0.3655], ["C", 0.5, 0.3333, 0.3655], ["C", 0.6667, 0.6667, 0.3655], ["C", 0.8333, 0.0, 0.3655], ["C", 0.6667, 0.1667, 0.3655], ["C", 0.8333, 0.5, 0.3655], ["C", 0.0, 0.8333, 0.3655], ["C", 0.0, 0.3333, 0.3655], ["H", 0.1667, 0.6667, 0.342], ["H", 0.3333, 0.0, 0.342], ["H", 0.1667, 0.1667, 0.342], ["H", 0.3333, 0.5, 0.342], ["H", 0.5, 0.8333, 0.342], ["H", 0.5, 0.3333, 0.342], ["H", 0.6667, 0.6667, 0.342], ["H", 0.8333, 0.0, 0.342], ["H", 0.6667, 0.1667, 0.342], ["H", 0.8333, 0.5, 0.342], ["H", 0.0, 0.8333, 0.342], ["H", 0.0, 0.3333, 0.342], ["Si", 0.9948, 0.5017, 0.9987], ["Si", 0.1661, 0.8377, 0.9986], ["Si", 0.9969, 0.0003, 0.9993], ["Si", 0.1578, 0.3326, 0.0011], ["Si", 0.3396, 0.6711, 0.9985], ["Si", 0.331, 0.1743, 0.0006], ["Si", 0.4978, 0.4964, 0.0006], ["Si", 0.6625, 0.834, 0.0012], ["Si", 0.5026, 0.0069, 0.0008], ["Si", 0.6626, 0.3297, 0.0012], ["Si", 0.8321, 0.67, 0.9989], ["Si", 0.8344, 0.1703, 0.0016], ["C", 0.1678, 0.6686, 0.011], ["C", 0.3326, 0.0049, 0.0126], ["C", 0.1627, 0.1679, 0.0139], ["C", 0.3304, 0.4997, 0.0127], ["C", 0.4986, 0.8377, 0.014], ["C", 0.499, 0.3337, 0.015], ["C", 0.6631, 0.6664, 0.0134], ["C", 0.8307, 0.0001, 0.0136], ["C", 0.6686, 0.1684, 0.0152], ["C", 0.8297, 0.501, 0.0128], ["C", 0.9998, 0.8351, 0.0134], ["C", 0.9977, 0.3386, 0.0148], ["Si", 0.1669, 0.6667, 0.054], ["Si", 0.3328, 0.0009, 0.0546], ["Si", 0.1658, 0.1664, 0.0552], ["Si", 0.3325, 0.4999, 0.0547], ["Si", 0.4995, 0.8342, 0.0552], ["Si", 0.4999, 0.3333, 0.0556], ["Si", 0.6661, 0.6662, 0.0549], ["Si", 0.8327, 0.9996, 0.0551], ["Si", 0.6674, 0.1669, 0.0557], ["Si", 0.8327, 0.5001, 0.0546], ["Si", 0.0001, 0.8337, 0.0546], ["Si", 0.9996, 0.3348, 0.0555], ["C", 0.1667, 0.5, 0.0687], ["C", 0.3333, 0.8333, 0.0687], ["C", 0.1667, 1.0, 0.0687], ["C", 0.3333, 0.3333, 0.0687], ["C", 0.5, 0.6667, 0.0687], ["C", 0.5, 0.1667, 0.0687], ["C", 0.6667, 0.5, 0.0687], ["C", 0.8333, 0.8333, 0.0687], ["C", 0.6667, 1.0, 0.0687], ["C", 0.8333, 0.3333, 0.0687], ["C", 0.0, 0.6667, 0.0687], ["C", 0.0, 0.1667, 0.0687], ["Si", 0.1667, 0.5, 0.1102], ["Si", 0.3333, 0.8333, 0.1102], ["Si", 0.1667, 1.0, 0.1102], ["Si", 0.3333, 0.3333, 0.1102], ["Si", 0.5, 0.6667, 0.1102], ["Si", 0.5, 0.1667, 0.1102], ["Si", 0.6667, 0.5, 0.1102], ["Si", 0.8333, 0.8333, 0.1102], ["Si", 0.6667, 1.0, 0.1102], ["Si", 0.8333, 0.3333, 0.1102], ["Si", 0.0, 0.6667, 0.1102], ["Si", 0.0, 0.1667, 0.1102], ["C", 0.1667, 0.6667, 0.124], ["C", 0.3333, 0.0, 0.124], ["C", 0.1667, 0.1667, 0.124], ["C", 0.3333, 0.5, 0.124], ["C", 0.5, 0.8333, 0.124], ["C", 0.5, 0.3333, 0.124], ["C", 0.6667, 0.6667, 0.124], ["C", 0.8333, 0.0, 0.124], ["C", 0.6667, 0.1667, 0.124], ["C", 0.8333, 0.5, 0.124], ["C", 0.0, 0.8333, 0.124], ["C", 0.0, 0.3333, 0.124], ["Si", 0.1667, 0.6667, 0.1653], ["Si", 0.3333, 0.0, 0.1653], ["Si", 0.1667, 0.1667, 0.1653], ["Si", 0.3333, 0.5, 0.1653], ["Si", 0.5, 0.8333, 0.1653], ["Si", 0.5, 0.3333, 0.1653], ["Si", 0.6667, 0.6667, 0.1653], ["Si", 0.8333, 0.0, 0.1653], ["Si", 0.6667, 0.1667, 0.1653], ["Si", 0.8333, 0.5, 0.1653], ["Si", 0.0, 0.8333, 0.1653], ["Si", 0.0, 0.3333, 0.1653], ["C", 1.0, 0.5, 0.1789], ["C", 0.1667, 0.8333, 0.1789], ["C", 0.0, 0.0, 0.1789], ["C", 0.1667, 0.3333, 0.1789], ["C", 0.3333, 0.6667, 0.1789], ["C", 0.3333, 0.1667, 0.1789], ["C", 0.5, 0.5, 0.1789], ["C", 0.6667, 0.8333, 0.1789], ["C", 0.5, 1.0, 0.1789], ["C", 0.6667, 0.3333, 0.1789], ["C", 0.8333, 0.6667, 0.1789], ["C", 0.8333, 0.1667, 0.1789], ["Si", 1.0, 0.5, 0.2204], ["Si", 0.1667, 0.8333, 0.2204], ["Si", 0.0, 0.0, 0.2204], ["Si", 0.1667, 0.3333, 0.2204], ["Si", 0.3333, 0.6667, 0.2204], ["Si", 0.3333, 0.1667, 0.2204], ["Si", 0.5, 0.5, 0.2204], ["Si", 0.6667, 0.8333, 0.2204], ["Si", 0.5, 1.0, 0.2204], ["Si", 0.6667, 0.3333, 0.2204], ["Si", 0.8333, 0.6667, 0.2204], ["Si", 0.8333, 0.1667, 0.2204], ["C", 0.1667, 0.6667, 0.2342], ["C", 0.3333, 0.0, 0.2342], ["C", 0.1667, 0.1667, 0.2342], ["C", 0.3333, 0.5, 0.2342], ["C", 0.5, 0.8333, 0.2342], ["C", 0.5, 0.3333, 0.2342], ["C", 0.6667, 0.6667, 0.2342], ["C", 0.8333, 0.0, 0.2342], ["C", 0.6667, 0.1667, 0.2342], ["C", 0.8333, 0.5, 0.2342], ["C", 0.0, 0.8333, 0.2342], ["C", 0.0, 0.3333, 0.2342], ["H", 0.1667, 0.6667, 0.2576], ["H", 0.3333, 0.0, 0.2576], ["H", 0.1667, 0.1667, 0.2576], ["H", 0.3333, 0.5, 0.2576], ["H", 0.5, 0.8333, 0.2576], ["H", 0.5, 0.3333, 0.2576], ["H", 0.6667, 0.6667, 0.2576], ["H", 0.8333, 0.0, 0.2576], ["H", 0.6667, 0.1667, 0.2576], ["H", 0.8333, 0.5, 0.2576], ["H", 0.0, 0.8333, 0.2576], ["H", 0.0, 0.3333, 0.2576], ["O", 0.5459, 0.3442, 0.7892], ["Dy", 0.0198, 0.4719, 0.7749], ["B", 0.7878, 0.2322, 0.8698], ["B", 0.5076, 0.1399, 0.8547], ["O", 0.9938, 0.25, 0.922], ["O", 0.4446, 0.3209, 0.6906], ["O", 0.1076, 0.4484, 0.8248], ["O", 0.9164, 0.018, 0.7877], ["Dy", 0.0205, 0.2511, 0.6754], ["B", 0.1015, 0.8098, 0.9366], ["O", 0.2179, 0.9832, 0.6752], ["O", 0.3619, 0.8148, 0.6931], ["O", 0.8505, 0.7758, 0.7779], ["O", 0.7183, 0.6848, 0.6784], ["O", 0.2777, 0.6039, 0.7759], ["B", 0.2415, 0.4679, 0.8362], ["O", 0.977, 0.4886, 0.9629], ["O", 0.4164, 0.1182, 0.7184], ["Dy", 0.4851, 0.5622, 0.884], ["O", 0.1576, 0.6219, 0.7322], ["B", 0.5672, 0.1647, 0.9516], ["O", 0.4858, 0.4725, 0.9647], ["B", 0.3738, 0.5674, 0.7886], ["O", 0.7399, 0.6252, 0.9024], ["O", 0.8557, 0.1882, 0.9656], ["O", 0.8657, 0.1807, 0.6384], ["Dy", 0.2284, 0.7316, 0.6548], ["O", 0.48, 0.3448, 0.7414], ["O", 0.6659, 0.2218, 0.8574], ["O", 0.0099, 0.5313, 0.6364], ["O", 0.1525, 0.4041, 0.7455], ["O", 0.8002, 0.1196, 0.8187], ["O", 0.5725, 0.8315, 0.7529], ["B", 0.6361, 0.7129, 0.6985], ["O", 0.4605, 0.965, 0.636], ["Dy", 0.2219, 0.8917, 0.7173], ["O", 0.1962, 0.3542, 0.6335], ["B", 0.5632, 0.8954, 0.7786], ["B", 0.1822, 0.9993, 0.6462], ["O", 0.5372, 0.7103, 0.9215], ["B", 0.6101, 0.7945, 0.8264], ["O", 0.0528, 0.6722, 0.9263], ["B", 0.3229, 0.3418, 0.6895], ["O", 0.3335, 0.6192, 0.6345], ["O", 0.9243, 0.3388, 0.8621], ["O", 0.6288, 0.6699, 0.7272], ["B", 0.7529, 0.3831, 0.7224], ["O", 0.0508, 0.0087, 0.6373], ["B", 0.2531, 0.5549, 0.7437], ["O", 0.5931, 0.0139, 0.6929], ["O", 0.123, 0.3147, 0.965], ["O", 0.5209, 0.0331, 0.9652], ["B", 0.3962, 0.3475, 0.9495], ["O", 0.0113, 0.4425, 0.694], ["O", 0.6461, 0.8221, 0.9648], ["B", 0.9656, 0.3986, 0.8349], ["B", 0.4256, 0.2915, 0.7713], ["B", 0.8865, 0.1324, 0.905], ["O", 0.3837, 0.6108, 0.7293], ["B", 0.3365, 0.4783, 0.6447], ["O", 0.5576, 0.7279, 0.852], ["B", 0.9485, 0.5451, 0.9378], ["O", 0.3173, 0.1329, 0.6343], ["O", 0.1743, 0.8531, 0.9632], ["O", 0.9512, 0.6395, 0.767], ["O", 0.6927, 0.8073, 0.6357], ["O", 0.2005, 0.2402, 0.7025], ["B", 0.5087, 0.8683, 0.6922], ["B", 0.0777, 0.575, 0.7067], ["B", 0.5137, 0.6768, 0.7453], ["O", 0.4977, 0.5936, 0.7729], ["O", 0.8218, 0.4629, 0.9225], ["B", 0.9735, 0.776, 0.7645], ["O", 0.7766, 0.1387, 0.8915], ["Dy", 0.497, 0.1377, 0.6687], ["O", 0.5905, 0.0335, 0.7736], ["O", 0.746, 0.8199, 0.8178], ["O", 0.8131, 0.6644, 0.635], ["Dy", 0.8122, 0.8118, 0.9303], ["O", 0.3307, 0.2083, 0.9643], ["O", 0.9133, 0.1242, 0.7136], ["O", 0.1598, 0.8609, 0.631], ["O", 0.909, 0.0195, 0.9048], ["O", 0.6352, 0.2955, 0.966], ["O", 0.4338, 0.1537, 0.8781], ["Dy", 0.7259, 0.117, 0.7313], ["O", 0.4676, 0.4897, 0.6332], ["Dy", 0.6931, 0.5412, 0.7607], ["O", 0.3813, 0.6838, 0.9631], ["B", 0.7296, 0.4962, 0.9078], ["O", 0.778, 0.5185, 0.7168], ["B", 0.7365, 0.723, 0.6493], ["O", 0.2711, 0.4563, 0.8639], ["O", 0.284, 0.2171, 0.774], ["B", 0.8368, 0.8743, 0.7952], ["Dy", 0.1375, 0.1262, 0.927], ["O", 0.601, 0.3819, 0.8966], ["O", 0.0751, 0.9009, 0.9208], ["O", 0.7673, 0.3416, 0.7503], ["O", 0.9164, 0.2219, 0.7729], ["B", 0.9869, 0.2579, 0.9519], ["B", 0.5127, 0.7349, 0.9489], ["O", 0.836, 0.6802, 0.9639], ["Dy", 0.8351, 0.5005, 0.6693], ["O", 0.0728, 0.8923, 0.7498], ["B", 0.4414, 0.255, 0.7178], ["O", 0.5321, 0.1575, 0.9231], ["O", 0.4587, 0.0826, 0.8292], ["O", 0.5363, 0.8326, 0.8061], ["O", 0.3242, 0.4571, 0.6755], ["O", 0.6635, 0.3297, 0.6382], ["O", 0.5692, 0.7826, 0.6886], ["O", 0.0654, 0.6823, 0.6912], ["O", 0.991, 0.0074, 0.9639], ["O", 0.8784, 0.4132, 0.8152], ["B", 0.5254, 0.2346, 0.9002], ["O", 0.3481, 0.5016, 0.815], ["B", 0.874, 0.123, 0.7956], ["Dy", 0.6547, 0.2121, 0.8046], ["Dy", 0.0885, 0.1789, 0.748], ["O", 0.353, 0.3406, 0.9219], ["O", 0.7136, 0.2889, 0.6989]]}, "definitions": "The barrier for holes is the channel's valence edge less the insulator's, and that for electrons is the insulator's conduction edge less the channel's. By our own rule, the glass's valence edge passes over one filled level for every 20 anions, which in oxides usually puts it 0.2 to 0.7 eV under the highest, and with nitrogen can put it further. Its conduction edge passes over up to as many empty levels that are spread over fewer than ten atoms.", "run_times": ["r²SCAN and HSE06 on the channel's crystal in our DFT code (8 atoms): 8 s on 16 vCPUs (Intel Xeon).", "melt, quench and vibrations of the glass with PET-MAD, 6 runs (125 atoms): 1,876 to 4,051 s each on 4 vCPUs (AMD EPYC, Intel Xeon).", "r²SCAN relaxation of the glass in our DFT code, 6 runs (125 atoms): 214 to 1,326 s each on 16 vCPUs (AMD EPYC, Intel Xeon).", "levels of the glass in our DFT code, once with HSE06 and twice with dielectric-dependent PBE0, 6 runs (125 atoms): 291 to 507 s each on 16 vCPUs (AMD EPYC, Intel Xeon).", "melt and quench of the insulator on the channel with PET-MAD, 10 runs (290 atoms): 1,054 to 2,074 s each on 16 vCPUs (AMD EPYC, Intel Xeon).", "r²SCAN relaxation of the stack in our DFT code, 10 runs (386 atoms): 244 to 635 s each on 16 vCPUs (AMD EPYC, Intel Xeon)."]}